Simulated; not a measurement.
{"formula": "SrCaIrAl", "space_group": "R3m", "property": "plasma frequency and Fermi velocity", "method": {"name": "r²SCAN+rVV10", "program": "The DFT code and BoltzTraP2 26.3.1", "known_error": "In our tests on 28 metals, its plasma frequencies missed the measured ones by 13% in the median and were mostly too high, most of all in the magnets Fe and FeSn, at 1.7 and 2.6 times the measured."}, "notes": ["BoltzTraP2 interpolated the bands from 512 irreducible k-points. The sums over the Fermi surface are at 300 K, without spin–orbit coupling. The plasma frequency is Drude's, unscreened. All electrons are taken to have one mean free path λ, which isn't calculated. Correlations that make electrons heavier are left out."], "structure": {"cell": {"a": 4.232, "c": 23.474}, "sites": [["Sr", "3a", 0, 0, 0], ["Ca", "3a", 0, 0, 0.1754], ["Ir", "3a", 0, 0, 0.4259], ["Al", "3a", 0, 0, 0.7601]], "relaxed_in": "r²SCAN+rVV10", "starting_structure": "a calculated one from the Alexandria database"}, "values": {"plasma_frequency_eV": 3.29, "rms_fermi_velocity_1e5_m_per_s": 4.61, "resistivity_times_mean_free_path_1e-16_ohm_m2": 22.6, "lowest_plasma_frequency_eV": 3.16, "highest_plasma_frequency_eV": 3.36, "resistivity_times_mean_free_path_along_best_axis_1e-16_ohm_m2": 22.3, "resistivity_times_mean_free_path_along_worst_axis_1e-16_ohm_m2": 22.7}, "ground_state": {"method": "r²SCAN+rVV10", "program": "dft", "energy_above_hull_meV_per_atom": 69, "magnetic_order": "none"}, "notes_on_the_results": {"notes": ["The plasma frequency is 3.36 eV in the ab plane and 3.16 along c, with a root mean square of 3.29. On their own k-mesh, these sums have 0.59 states per eV and atom at the Fermi level.", "The resistivity times λ is 22.7 × 10⁻¹⁶ Ω m² in the ab plane and 22.3 along c, with a harmonic mean of 22.6."]}, "run_times": {"this_property": ["r²SCAN+rVV10 single point with band energies, 2 runs (4 atoms, 400 k-points): 33 s (bands at 80 k-points) and 51 s (bands at 213 k-points) on 4 vCPUs (Intel Xeon).", "r²SCAN+rVV10 single point with band energies, 3 runs (4 atoms, 400 k-points): from 15 s (bands at 320 k-points) to 22 s (bands at 512 k-points) on 16 vCPUs (Intel Xeon), summing to 53 s.", "BoltzTraP2, band interpolation and Boltzmann transport, 3 runs (4 atoms, 3 bands): from 4 s (80 irreducible k-points) to 6 s (512 irreducible k-points) on 4 vCPUs, summing to 14 s.", "Together these used 21 vCPU-minutes."]}}